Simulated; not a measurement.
{"formula": "ZrW2O8", "space_group": "P2_13", "property": "the elastic constants, and the bulk, shear and Young's moduli", "method": {"name": "small strains, starting from the crystal as relaxed in revPBE", "program": "our DFT code", "run_in": "revPBE", "as_run": ["Our DFT code strained the relaxed crystal, in revPBE."], "in_general": "The cell is strained slightly along each independent direction, its atoms are relaxed, and the elastic constants are read from the stresses, in the ground state's own method and magnetic order. The moduli are Hill's means for a dense polycrystal at 0 K. They say how a perfect crystal gives at first, and nothing of when it yields or breaks. Our DFT code, VASP or ABINIT gives the forces and stresses, and our own scripts fit the constants to them. Outside our DFT code they also relax the atoms, and they correct VASP's stress for its cutoff."}, "notes": ["Our DFT code strained the relaxed crystal, in revPBE."], "structure": {"cell": {"a": 9.344}, "sites": [["Zr", "4a", 0.2502, 0.2502, 0.2502], ["W", "4a", 0.5904, 0.5904, 0.5904], ["W", "4a", 0.8552, 0.8552, 0.8552], ["O", "4a", 0.484, 0.484, 0.484], ["O", "4a", 0.7474, 0.7474, 0.7474], ["O", "12b", 0.0407, 0.8113, 0.8204], ["O", "12b", 0.0437, 0.3024, 0.1847]], "relaxed_in": "revPBE", "starting_structure": "a measured one from the Crystallography Open Database"}, "values": {"bulk_modulus_in_GPa": 80, "shear_modulus_in_GPa": 31, "Young's_modulus_in_GPa": 82}, "notes_on_the_results": {"notes": ["Elastic constants in GPa (atoms relaxed under strains of about 1%): C₁₁ = 127, C₁₂ = 55.8, C₄₄ = 28.0.", "A polycrystal, by Hill's mean: bulk modulus 79.6 GPa, shear modulus 30.9 GPa, Young's modulus 82.0 GPa, Poisson's ratio 0.33."]}, "run_times": {"this_calculation": ["Our DFT code, revPBE relaxation in a fixed cell for the elastic constants, 3 runs (44 atoms, 3×3×3 k-mesh): from 15 s (5 steps) to 48 s (7 steps) on 16 vCPUs (AMD EPYC), summing to 1.9 min."]}}